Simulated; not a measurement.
{"formula": "Ba2Ag3GaGe4", "space_group": "P-4m2", "property": "Bader charges", "method": {"name": "r²SCAN, with Bader's analysis of the density", "program": "our DFT code", "known_error": "In our tests on over 100 crystals, our DFT code's and VASP's mean charges of an element differed by 0.01 e in the median, and by about 0.3 e at most, in perchlorates, where our DFT code's match a calculation with all the electrons."}, "notes": ["Sites are numbered by element in the order of the structure's list, and are given only where an element's atoms differ by 0.05 e or more.", "A Bader charge is not an oxidation state: in a salt it's usually smaller, and in an alloy it also counts how the atoms share the space.", "Our own script averages the atoms' charges, and gives any maximum of the density on a bond between two like atoms of a non-metal or metalloid to those atoms.", "Electrons between the atoms, as in an electride, count as an atom's unless the density has a maximum there."], "values": {"mean_charges_e": {"Ba": 1.27, "Ag": -0.37, "Ga": 0.09, "Ge": -0.38}, "charges_of_unlike_sites_e": {"Ag1": -0.29, "Ag2": -0.4, "Ge1": -0.23, "Ge2": -0.2, "Ge3": -0.55}, "mean_basin_volumes_Å3": {"Ba": 26.0, "Ag": 22.0, "Ga": 19.6, "Ge": 23.1}}, "structure": {"cell": {"a": 4.556, "c": 11.07}, "sites": [["Ba", "2g", 0, 0.5, 0.2486], ["Ag", "1a", 0, 0, 0], ["Ag", "2g", 0, 0.5, 0.6281], ["Ga", "1b", 0.5, 0.5, 0], ["Ge", "1c", 0.5, 0.5, 0.5], ["Ge", "1d", 0, 0, 0.5], ["Ge", "2g", 0, 0.5, 0.8693]], "relaxed_in": "r²SCAN", "starting_structure": "a calculated one from the Alexandria database"}, "ground_state": {"method": "r²SCAN", "program": "our DFT code", "energy_above_hull_meV_per_atom": 71, "magnetic_order": "none"}, "run_times": {"this_property": ["Our DFT code, r²SCAN single point with Bader charges (10 atoms, 384 k-points): 77 s on 4 vCPUs (Intel Xeon)."]}}